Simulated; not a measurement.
{"material": "amorphous SiO₂/largely crystalline HfO₂ with an oxide layer of Po, at 3.6×10¹⁴ cations/cm²", "family": "thinner and thicker dipole layers between amorphous silica and largely crystalline hafnia", "design": {"dopant": "Po", "codopant": null, "share": 50, "cations": 4}, "added_cations_1e14_per_cm2": {"Po": 3.63}, "method": "Learned potentials made this structure. NEP89 quenched the two films, and PET-MAD relaxed them, and then, with every mass set to 25 u, melted the middle of the stack at 5000 K, held it at 3200 K for 4.5 ps, cooled it to 1400 K in 9 ps and then to 100 K, and relaxed it. r²SCAN at 500 eV (PAW, Γ point, dipole correction) then relaxed it for up to 12 steps, towards 0.12 eV/Å. Atoms tagged 0 stayed where the potentials put them, and those tagged 2 moved as one body. The undoped stacks' and crystalline oxides' values were calculated beforehand in the DFT code, with the same PAW files. A threshold shift is the vacuum step of a blank, which is the same stack with a layer of HfO₂, less this stack's. The blank's layer has as many cations as this one. What HSE06 adds to the blank is taken from a blank with eight. No cell was tested for whether bonds still join the silica to the hafnia.", "check_against_measurements": "At this dose the method failed its check. With La, Al and Y, mean shifts from the blank were 0.165 V off, where predicting no shift gives 0.166, though the three came out in the measured order. From the stack with no layer, which wasn't the check's zero, they were 0.05 V off. The measured values were interpolated or scaled from other doses, and the other elements and quantities are unchecked at this one. No measured shift was compared for Po.", "limits": "There is no silicon channel, gate metal or fixed charge, and the layer was put at the interface by hand. The potentials have no explicit long-range electrostatics. PET-MAD's energies favour large dipoles more than r²SCAN's do, so it probably exaggerates differences between layers. The slab's free faces can set its gap. The melt's height is fixed by an assumed volume for each oxide, which the added thickness mostly repeats.", "note": "This is one small glass. Its step scatters from glass to glass by 0.6 to 1.2 V, depending on the layer, so only the mean of many is a prediction. A state's shares are as the DFT code divides it among the atoms, and another division would give other shares.", "zero_of_the_shifts": "The blank only adds HfO₂ to HfO₂, which should shift nothing, yet its vacuum step lies 0.21 ± 0.05 V from that of the stack with no layer, for an unknown cause. So the zero of these shifts is unsure by about that much, and those from the blank were mostly more negative than the measured ones.", "threshold_shift_of_all_cells_V": {"mean": -0.795, "standard_error": 0.072, "cells": 125, "mean_from_the_stack_with_no_layer": -0.567}, "r2SCAN": {"vacuum_step_hafnia_less_silica_eV": -0.552, "slab_gap_eV": 2.609, "highest_filled_state_shares": {"Si": 0.04, "O": 0.93, "Hf": 0.01, "Po": 0.01}, "lowest_empty_state_shares": {"Si": 0.01, "O": 0.48, "Hf": 0.07, "Po": 0.45}, "threshold_shift_V": -0.794, "largest_force_left_eV_per_angstrom": 0.911, "dopants": {"Po": {"effective_coordination_number": 4.25, "oxygen_bond_angstrom": 2.155, "share_of_its_oxygens_on_Si": 0.27, "share_of_its_oxygens_on_Hf": 0.67}}, "Si_O_Si_bridges": 43, "oxygens_on_one_Si": 10, "O_O_bonds": 0}, "structure_from_the_learned_potentials": {"cell_angstrom": [10.5, 10.5, 28.0], "elements": "Si O Si O O Si Si O Si O O O O Si O Si O O O O Si O Si O O Si Si Si O O O O Si O O Si O O O Si O O O Si O Si O O O O O O O Si Si O O O O O O O Si Si Si O Si O O Si O O Hf Hf Hf Hf Hf O O O Hf Hf O Hf Hf O O O O O O Hf O O O O O O Hf Hf O Hf O O O O O O Hf O O O Hf O Hf O Hf Hf O O O O O Hf O Hf O O O O O Hf Hf O Hf Hf O O O O O O O O Po Po O O O O O O O O Po Po", "tags": "111100101001000000000101111000010101001010100010101100110001111111110011222122222111221121121212111112121112121222121121221212121221122121112122111111111111", "positions_angstrom": [[7.215, 4.78, 9.079], [5.695, 2.147, 11.614], [3.322, 3.973, 12.999], [3.25, 4.266, 14.58], [0.617, 8.298, 5.724], [5.634, 7.336, 8.405], [5.946, 3.732, 11.561], [6.863, 6.361, 8.855], [0.707, 9.51, 9.434], [8.092, 10.269, 7.801], [0.619, 5.64, 5.86], [4.782, 8.01, 9.578], [3.835, 1.949, 5.234], [0.667, 4.243, 6.69], [4.625, 6.351, 7.579], [8.202, 0.136, 6.206], [4.425, 3.103, 7.476], [7.179, 9.641, 5.394], [0.771, 4.534, 8.289], [8.822, 2.155, 8.435], [4.677, 1.736, 8.314], [5.994, 4.198, 9.994], [8.435, 2.931, 7.068], [4.126, 0.018, 11.644], [7.402, 4.036, 12.238], [3.297, 7.785, 10.236], [4.179, 1.581, 11.342], [1.352, 7.004, 6.32], [7.817, 1.752, 6.083], [5.42, 7.312, 5.233], [9.778, 3.491, 6.368], [9.996, 8.542, 9.864], [3.579, 0.453, 5.877], [9.221, 9.573, 17.04], [2.006, 3.444, 6.258], [4.676, 9.165, 12.358], [9.753, 10.49, 5.726], [1.272, 7.04, 7.954], [2.182, 8.907, 9.839], [5.799, 8.831, 5.799], [6.243, 8.888, 12.051], [2.869, 7.014, 5.772], [3.252, 2.456, 12.36], [7.788, 0.97, 8.849], [6.238, 1.427, 8.638], [0.658, 9.84, 6.222], [8.551, 4.506, 9.993], [2.009, 0.063, 5.667], [0.487, 5.968, 10.508], [0.725, 9.852, 7.831], [8.137, 0.455, 10.316], [6.758, 9.496, 17.349], [3.978, 0.544, 7.455], [3.627, 3.347, 6.08], [0.738, 5.527, 12.066], [0.394, 0.442, 10.25], [5.976, 8.555, 7.392], [4.214, 4.76, 5.481], [7.401, 4.099, 7.591], [2.142, 4.769, 12.217], [9.395, 2.32, 11.484], [3.901, 1.837, 9.752], [8.852, 3.851, 11.476], [1.335, 5.9, 9.126], [0.317, 2.629, 15.718], [4.81, 4.531, 12.42], [9.578, 0.765, 11.141], [9.89, 3.89, 15.333], [4.566, 9.791, 5.316], [4.319, 6.324, 5.976], [6.67, 0.928, 19.002], [2.817, 6.284, 9.768], [6.934, 4.389, 21.236], [9.521, 2.636, 22.334], [4.271, 9.638, 22.327], [3.228, 4.562, 16.617], [9.523, 9.636, 22.332], [8.374, 0.889, 22.76], [5.525, 6.137, 20.751], [2.803, 6.138, 20.946], [1.687, 4.389, 21.238], [5.5, 6.077, 18.586], [6.58, 4.388, 19.21], [0.08, 2.688, 18.65], [9.52, 6.135, 22.333], [5.565, 4.392, 22.71], [9.607, 6.601, 16.64], [1.281, 4.368, 19.209], [0.314, 7.891, 22.7], [4.214, 7.89, 18.887], [4.192, 2.65, 16.813], [1.687, 7.889, 21.23], [4.275, 6.374, 16.751], [8.373, 4.389, 22.762], [6.412, 4.644, 15.283], [0.314, 4.384, 22.708], [8.493, 5.735, 14.55], [1.469, 1.015, 18.842], [2.837, 7.817, 17.463], [5.864, 9.585, 15.433], [4.242, 9.51, 16.77], [6.936, 7.884, 21.232], [1.774, 6.049, 17.108], [2.8, 2.641, 20.95], [4.174, 0.88, 18.66], [7.208, 2.823, 17.214], [9.781, 1.899, 16.801], [0.276, 2.631, 20.752], [5.533, 2.757, 18.504], [8.055, 6.135, 20.94], [6.725, 7.852, 19.148], [5.522, 2.647, 20.751], [6.938, 0.889, 21.232], [2.8, 9.639, 20.939], [0.078, 9.638, 18.567], [5.563, 0.89, 22.699], [8.017, 0.842, 17.303], [5.29, 9.649, 18.704], [8.374, 7.882, 22.76], [9.454, 4.394, 18.185], [8.05, 2.64, 20.945], [3.124, 7.892, 22.757], [9.423, 0.862, 18.959], [4.271, 2.64, 22.336], [1.519, 7.789, 19.072], [1.685, 0.888, 21.232], [7.002, 0.621, 15.478], [3.124, 0.887, 22.758], [8.47, 7.384, 12.77], [0.273, 9.64, 20.746], [5.565, 7.889, 22.703], [8.079, 7.863, 17.556], [8.255, 4.49, 16.47], [3.123, 4.392, 22.767], [4.272, 6.139, 22.336], [0.254, 6.045, 18.534], [5.523, 9.634, 20.744], [1.582, 9.426, 17.147], [7.146, 6.058, 17.353], [9.52, 7.808, 18.923], [0.28, 6.134, 20.753], [4.22, 4.458, 18.442], [0.314, 0.884, 22.706], [8.047, 9.636, 20.95], [2.766, 1.0, 17.057], [8.205, 8.619, 11.174], [1.451, 3.133, 16.942], [4.566, 9.283, 13.954], [1.175, 1.641, 14.858], [7.034, 7.903, 15.28], [3.678, 7.967, 11.813], [9.29, 10.076, 12.241], [9.946, 4.611, 12.34], [0.723, 6.696, 13.213], [6.543, 6.198, 14.072], [9.764, 7.352, 14.513]]}, "structure_after_r2SCAN": {"cell_angstrom": [10.5, 10.5, 28.0], "elements": "Si O Si O O Si Si O Si O O O O Si O Si O O O O Si O Si O O Si Si Si O O O O Si O O Si O O O Si O O O Si O Si O O O O O O O Si Si O O O O O O O Si Si Si O Si O O Si O O Hf Hf Hf Hf Hf O O O Hf Hf O Hf Hf O O O O O O Hf O O O O O O Hf Hf O Hf O O O O O O Hf O O O Hf O Hf O Hf Hf O O O O O Hf O Hf O O O O O Hf Hf O Hf Hf O O O O O O O O Po Po O O O O O O O O Po Po", "tags": "111100101001000000000101111000010101001010100010101100110001111111110011222122222111221121121212111112121112121222121121221212121221122121112122111111111111", "positions_angstrom": [[7.228, 4.772, 9.074], [5.727, 2.017, 11.509], [3.32, 3.78, 12.837], [3.289, 4.042, 14.409], [0.617, 8.298, 5.724], [5.634, 7.336, 8.405], [5.971, 3.605, 11.485], [6.863, 6.361, 8.855], [0.66, 9.443, 9.418], [8.092, 10.269, 7.801], [0.619, 5.64, 5.86], [4.773, 7.997, 9.587], [3.835, 1.949, 5.234], [0.667, 4.243, 6.69], [4.625, 6.351, 7.579], [8.202, 0.136, 6.206], [4.425, 3.103, 7.476], [7.179, 9.641, 5.394], [0.771, 4.534, 8.289], [8.822, 2.155, 8.435], [4.677, 1.736, 8.314], [6.009, 4.147, 9.944], [8.435, 2.931, 7.068], [4.263, -0.144, 11.371], [7.413, 3.869, 12.164], [3.284, 7.735, 10.249], [4.217, 1.45, 11.246], [1.352, 7.004, 6.32], [7.817, 1.752, 6.083], [5.42, 7.312, 5.233], [9.778, 3.491, 6.368], [9.897, 8.494, 9.792], [3.579, 0.453, 5.877], [9.428, 9.183, 16.684], [2.006, 3.444, 6.258], [4.626, 9.114, 12.366], [9.753, 10.49, 5.726], [1.272, 7.04, 7.954], [2.115, 8.811, 9.864], [5.799, 8.831, 5.799], [6.218, 8.739, 12.37], [2.869, 7.014, 5.772], [3.27, 2.239, 12.294], [7.788, 0.97, 8.849], [6.238, 1.427, 8.638], [0.658, 9.84, 6.222], [8.567, 4.479, 9.965], [2.009, 0.063, 5.667], [0.525, 5.991, 10.5], [0.725, 9.852, 7.831], [8.103, 0.431, 10.305], [6.944, 9.19, 16.981], [3.978, 0.544, 7.455], [3.627, 3.347, 6.08], [0.782, 5.417, 12.013], [0.352, 0.339, 10.268], [5.976, 8.555, 7.392], [4.214, 4.76, 5.481], [7.401, 4.099, 7.591], [2.155, 4.577, 12.05], [9.408, 2.234, 11.458], [3.862, 1.846, 9.708], [8.862, 3.766, 11.431], [1.348, 5.887, 9.114], [0.453, 2.229, 15.352], [4.798, 4.365, 12.308], [9.535, 0.674, 11.151], [9.98, 3.455, 14.934], [4.566, 9.791, 5.316], [4.319, 6.324, 5.976], [6.835, 0.549, 18.678], [2.849, 6.236, 9.732], [7.155, 4.019, 20.873], [9.742, 2.266, 21.972], [4.492, 9.268, 21.964], [3.253, 4.098, 16.416], [9.744, 9.265, 21.969], [8.595, 0.519, 22.397], [5.746, 5.766, 20.389], [3.024, 5.768, 20.584], [1.908, 4.019, 20.876], [5.71, 5.707, 18.279], [6.789, 4.035, 18.826], [0.269, 2.32, 18.295], [9.741, 5.764, 21.971], [5.786, 4.021, 22.348], [9.759, 6.214, 16.304], [1.518, 4.002, 18.81], [0.535, 7.521, 22.338], [4.418, 7.476, 18.498], [4.303, 2.269, 16.54], [1.908, 7.519, 20.868], [4.578, 6.027, 16.221], [8.594, 4.019, 22.4], [6.48, 3.888, 15.197], [0.535, 4.014, 22.346], [8.301, 5.395, 14.32], [1.662, 0.656, 18.413], [3.036, 7.492, 17.09], [6.103, 9.329, 14.983], [4.442, 9.139, 16.448], [7.157, 7.514, 20.87], [1.998, 5.742, 16.775], [3.021, 2.271, 20.588], [4.33, 0.469, 18.302], [7.43, 2.387, 16.98], [9.972, 1.496, 16.468], [0.497, 2.261, 20.39], [5.715, 2.379, 18.167], [8.276, 5.764, 20.578], [6.934, 7.487, 18.783], [5.742, 2.277, 20.388], [7.158, 0.518, 20.87], [3.021, 9.269, 20.576], [0.28, 9.284, 18.227], [5.784, 0.52, 22.337], [8.208, 0.466, 16.992], [5.486, 9.285, 18.35], [8.595, 7.511, 22.397], [9.647, 4.035, 17.833], [8.271, 2.27, 20.583], [3.345, 7.522, 22.395], [9.607, 0.473, 18.632], [4.492, 2.27, 21.974], [1.725, 7.462, 18.702], [1.906, 0.518, 20.87], [7.214, 0.348, 15.133], [3.345, 0.517, 22.396], [8.635, 7.061, 12.28], [0.494, 9.27, 20.384], [5.786, 7.519, 22.341], [8.262, 7.532, 17.23], [8.431, 4.061, 16.122], [3.344, 4.022, 22.405], [4.493, 5.769, 21.974], [0.447, 5.696, 18.171], [5.744, 9.264, 20.381], [1.783, 9.088, 16.774], [7.239, 5.752, 16.872], [9.718, 7.448, 18.584], [0.501, 5.764, 20.391], [4.396, 4.169, 18.106], [0.535, 0.514, 22.344], [8.268, 9.266, 20.588], [2.974, 0.506, 16.654], [8.179, 8.53, 11.098], [1.54, 2.81, 16.558], [4.39, 9.525, 13.895], [1.343, 1.233, 14.539], [7.216, 7.618, 15.013], [3.654, 7.888, 11.835], [9.225, 9.95, 12.211], [9.982, 4.515, 12.255], [0.801, 6.472, 13.251], [6.138, 5.712, 14.519], [9.514, 7.048, 14.24]]}, "run_times": ["melt and quench of 2 cells with the learned potential PET-MAD, 64 runs (156 atoms): 1,996 to 5,693 s each on 4 vCPUs (AMD EPYC, Intel Xeon).", "r²SCAN relaxation, 128 runs (156 atoms): 351 to 2,498 s each on 16 vCPUs (AMD EPYC, Intel Xeon).", "HSE06 single point, 4 runs (156 atoms): 860 to 1,402 s each on 16 vCPUs (AMD EPYC, Intel Xeon)."]}